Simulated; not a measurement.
{"formula": "Ba2Ni(PO4)2", "space_group": "P2_1/c", "property": "surface energy and band edges", "of": {"face": "(0 0 1)", "termination": "O, with Ba at 0.24 Å beneath it as cut"}, "method": {"name": "r²SCAN+U (U = 2.4 eV on Ni) on a slab", "program": "dft"}, "notes": ["The cut parts a slightly buckled plane of atoms, and a face that ends in the whole plane can have very different values.", "The cut breaks 12.8 Ba–O (2.69 to 2.89 Å) and 4.3 Ni–O (2.05 Å) bonds per nm², for the two new faces together.", "With a U, the d or f electrons at a face may have several states, and no other was sought.", "The slab is bare and stoichiometric. A learned potential (PET-OMat) chose its cut and starting positions, from which r²SCAN+U relaxed it, with its middle held.", "The remaining notes are on the crystal's structure and ground state.", "In our tests on oxides of divalent Mn or Ni, the gap in r²SCAN with a U was mostly too narrow, by up to 1.8 eV.", "r²SCAN+U can choose the wrong magnetic order, or give one to a crystal that really has none."], "caution": "Some of these results are doubtful; see the notes after them.", "structure": {"cell": {"a": 5.325, "b": 8.826, "c": 16.908, "beta": 107.63}, "sites": [["Ba", "4e", 0.029, 0.1536, 0.2699], ["Ba", "4e", 0.1786, 0.7044, 0.981], ["Ni", "4e", 0.4081, 0.0105, 0.1335], ["P", "4e", 0.1902, 0.0851, 0.9214], ["P", "4e", 0.4185, 0.113, 0.6665], ["O", "4e", 0.0946, 0.6349, 0.6265], ["O", "4e", 0.2269, 0.0848, 0.0141], ["O", "4e", 0.2433, 0.0291, 0.5892], ["O", "4e", 0.2407, 0.5711, 0.3873], ["O", "4e", 0.2921, 0.6141, 0.8335], ["O", "4e", 0.3095, 0.2233, 0.1666], ["O", "4e", 0.3874, 0.1939, 0.8999], ["O", "4e", 0.3918, 0.0315, 0.7447]], "relaxed_in": "r²SCAN+U (U = 2.4 eV on Ni)", "starting_structure": "a measured one from the Crystallography Open Database", "slab": {"atoms": 208, "thickness_A": 32.2, "surface_cell": {"a": 8.83, "b": 10.65, "gamma": 90.0}}}, "values": {"surface_energy_J_per_m2": null, "ionisation_energy_eV": null, "electron_affinity_eV": null}, "ground_state": {"method": "r²SCAN+U", "program": "dft", "energy_above_hull_meV_per_atom": 19, "magnetic_order": "antiferromagnetic"}, "notes_on_the_results": {"notes": ["More than 3.5 Å below the face, neighbouring atoms move 0.5 Å against each other as the slab relaxes, so it may no longer be a piece of this crystal. So its figures are unreliable, and none is given as a value."], "on_the_method": {"known_error": "None applies, since it gives no value."}}, "run_times": {"this_property": ["The learned potential PET-OMat, first guess at the structure, which DFT may not use (104 atoms): 16 s on 4 vCPUs (AMD EPYC).", "The learned potential PET-OMat, screening and relaxations of candidate slabs, 2 runs: 14 s (at most 96 atoms) and 6.8 min (at most 200 atoms, 1 face) on 16 vCPUs (AMD EPYC).", "r²SCAN+U relaxation in a fixed cell, 4 runs (4 k-points, spin-polarised, cell with vacuum): from 2.0 min (104 atoms, 7 steps) to 12 min (208 atoms, 11 steps) on 16 vCPUs (AMD EPYC), summing to 23 min.", "r²SCAN+U single point, 5 runs (spin-polarised): from 52 s (104 atoms, 12 k-points) to 7.5 min (208 atoms, 6 k-points, cell with vacuum) on 16 vCPUs, summing to 15 min.", "r²SCAN+U single point with band energies, 4 runs (spin-polarised): from 32 s (104 atoms, 4 k-points, bands at 1 k-point) to 19 min (208 atoms, 6 k-points, bands at 17 k-points, cell with vacuum) on 16 vCPUs, summing to 39 min.", "HSE06 single point with band energies (104 atoms, 4 k-points, bands at 3 k-points, spin-polarised): 5.0 min on 32 vCPUs (AMD EPYC).", "Together these used 25 vCPU-hours.", "These runs were for 2 cuts of its faces together."]}}